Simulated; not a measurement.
{"formula": "C26H32N2", "space_group": "P-1", "property": "spin–orbit splittings at the band edges", "method": {"name": "r²SCAN with spin–orbit coupling", "program": "dft", "known_error": "In our tests on 11 semiconductors with no atom heavier than tellurium, r²SCAN's split-off energies were typically 5% under the measured ones (in Carrier and Wei, arXiv:cond-mat/0403409), while its gaps are usually too narrow, and its spin splittings have had only one test against measurement (Sakano et al., arXiv:1205.3005)."}, "notes": ["The bands, and so the gap, were made self-consistent with spin–orbit coupling, with no atom moved.", "The crystal has an inversion, which with time reversal keeps every level twofold, so no band's spins are split.", "Coordinates of k are in the reciprocal axes of the conventional cell."], "caution": "The crystal's structure or ground state is in some doubt; see the notes after the results.", "values": {"r²SCAN_gap_without_the_coupling_eV": 1.86, "r²SCAN_gap_with_the_coupling_eV": 1.86, "valence_top_at": "near k = (−0.27, 0.23, 0.42)", "conduction_bottom_at": "zone-boundary point k = (0.5, −0.5, 0)", "valence_spin_splitting_meV": 0, "valence_spin_splitting_coefficient_α_eV_Å": 0, "conduction_spin_splitting_meV": 0, "conduction_spin_splitting_coefficient_α_eV_Å": 0}, "structure": {"cell": {"a": 7.413, "b": 7.858, "c": 8.997, "alpha": 102.52, "beta": 103.04, "gamma": 97.11}, "sites": [["C", "2i", 0.014, 0.2669, 0.2022], ["C", "2i", 0.0141, 0.4653, 0.2501], ["C", "2i", 0.1638, 0.5839, 0.2077], ["C", "2i", 0.198, 0.1316, 0.6697], ["C", "2i", 0.2048, 0.2128, 0.253], ["C", "2i", 0.2448, 0.175, 0.831], ["C", "2i", 0.2805, 0.0018, 0.5864], ["C", "2i", 0.3639, 0.5817, 0.2993], ["C", "2i", 0.3749, 0.0911, 0.9183], ["C", "2i", 0.4078, 0.9195, 0.6661], ["C", "2i", 0.4162, 0.1304, 0.0839], ["C", "2i", 0.4565, 0.4377, 0.221], ["C", "2i", 0.4593, 0.9594, 0.8337], ["H", "2i", 0.0374, 0.7831, 0.9263], ["H", "2i", 0.0353, 0.5069, 0.3786], ["H", "2i", 0.0853, 0.8013, 0.7471], ["H", "2i", 0.1263, 0.5116, 0.8018], ["H", "2i", 0.0979, 0.1964, 0.6049], ["H", "2i", 0.1375, 0.72, 0.2337], ["H", "2i", 0.152, 0.5455, 0.0807], ["H", "2i", 0.183, 0.0683, 0.2306], ["H", "2i", 0.1824, 0.2725, 0.8975], ["H", "2i", 0.2435, 0.9682, 0.4587], ["H", "2i", 0.2639, 0.2659, 0.3812], ["H", "2i", 0.3611, 0.5682, 0.4175], ["H", "2i", 0.4095, 0.5651, 0.6957], ["H", "2i", 0.4557, 0.708, 0.3162], ["H", "2i", 0.4701, 0.8212, 0.6012], ["H", "2i", 0.4952, 0.4732, 0.1194], ["N", "2i", 0.3344, 0.2642, 0.1633]], "relaxed_in": "r²SCAN+rVV10", "starting_structure": "a measured one from the Crystallography Open Database"}, "ground_state": {"method": "r²SCAN+rVV10", "program": "dft", "energy_above_hull_meV_per_atom": 129, "magnetic_order": "none"}, "notes_on_the_results": {"notes": ["Without the coupling, neither edge is a threefold level that lies clear of the other bands, so no split-off energy is given.", "The remaining notes are on the crystal's structure and ground state.", "In our tests on crystals of molecules, so narrow a gap in r²SCAN+rVV10 was typically 25 to 40% narrower than HSE06's, which may itself be too narrow."]}, "run_times": {"this_property": ["r²SCAN single point, 2 runs (60 atoms): 4 s (18 k-points) and 15 s (96 k-points) on 16 vCPUs (AMD EPYC).", "r²SCAN single point with band energies, 3 runs (60 atoms, 18 k-points): from 6 s (bands at 15 k-points) to 15 s (bands at 38 k-points) on 16 vCPUs (AMD EPYC), summing to 34 s.", "r²SCAN+SOC single point with band energies (60 atoms, 18 k-points, with a search for the band edges over many further k-points): 22 s on 16 vCPUs (AMD EPYC).", "Together these used 20 vCPU-minutes."]}}